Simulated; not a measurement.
{"formula": "Sm(HCO2)3", "space_group": "R3m", "property": "dielectric response", "method": {"name": "r²SCAN perturbation theory, at 0 K", "program": "our DFT code", "known_error": "In our tests against measurements, in r²SCAN, electronic permittivities of main-group and closed-shell compounds were typically 4% too high (65 crystals), and static ones under 20 were 4% off (85, mostly measured at room temperature); in oxides with 4f in the core, three electronic ones were within 7% and four static ones under 30 were 1 to 22% off, but no tested crystal was molecular or hydrogen-bonded."}, "notes": ["Harmonic stretches of bonds to H lie several per cent above the real ones.", "Any group that turns in the real crystal, and would add to the static permittivity, is held here in one orientation.", "The indices and the reflectance, at normal incidence, hold well below the gap and above the vibrations, and the polarisability is by Clausius and Mossotti's relation. A single permittivity is a mean over directions, and the single index and the reflectance follow from the mean electronic permittivity. The principal indices are listed lowest first, and the birefringence is their spread.", "Tensors have x along a and y in the plane of a and b, and a Born tensor is that of the atom at its site's listed position, with a row for each direction of the field. An element's sites are numbered in the structure's order.", "The listed frequencies are harmonic, at Γ and transverse, with each degenerate set given once. Stability away from Γ wasn't calculated.", "The static permittivity is for a cell that keeps its shape, so it leaves out any part from a piezoelectric strain.", "The remaining notes are on the crystal's structure and ground state.", "Sm is calculated as trivalent, with its 4f electrons held in the core, so their moment and levels are left out. Its PAW file is pslibrary's, regenerated with an added f projector that was set by agreement with VASP.", "Sm's empty 4f level may really lie below the conduction band, and narrow the gap.", "The gap in r²SCAN is usually too narrow, unless a real 4f level lies inside it."], "values": {"static_permittivity": 6.9, "electronic_permittivity": 2.95, "ionic_permittivity": 3.95, "refractive_index": 1.72, "principal_refractive_indices": [1.707, 1.722, 1.722], "birefringence": 0.015, "reflectance_below_the_gap": 0.07, "electronic_polarisability_Å3_per_formula_unit": 12.0, "static_permittivity_tensor": [[7.39, 0, 0], [0, 7.39, 0], [0, 0, 5.91]], "electronic_permittivity_tensor": [[2.97, 0, 0], [0, 2.97, 0], [0, 0, 2.92]], "born_charges_e": [{"site": "Sm", "mean": 4.14, "tensor": [[4.25, 0, 0], [0, 4.25, 0], [0, 0, 3.92]]}, {"site": "H", "mean": 0.13, "tensor": [[0.06, 0.06, -0.03], [0.06, 0.14, 0.02], [-0.03, 0.02, 0.18]]}, {"site": "C", "mean": 1.57, "tensor": [[2.47, -1.23, 0.75], [-1.23, 1.05, -0.43], [0.51, -0.3, 1.18]]}, {"site": "O1", "mean": -1.49, "tensor": [[-1.97, 0.79, -0.95], [0.79, -1.06, 0.55], [-0.39, 0.22, -1.45]]}, {"site": "O2", "mean": -1.58, "tensor": [[-2.27, 0.88, 0.21], [0.88, -1.25, -0.12], [-0.21, 0.12, -1.22]]}], "infrared_active_frequencies_cm-1": [137, 166, 170, 198, 233, 262, 267, 298, 305, 784, 785, 1107, 1381, 1386, 1432, 1454, 1598, 1599, 3050, 3052], "permittivity_that_each_adds": [0.37, 0.83, 0.12, 0.11, 2.08, 0.0, 0.03, 0.04, 0.0, 0.0, 0.05, 0.0, 0.01, 0.03, 0.01, 0.05, 0.02, 0.21, 0.0, 0.0], "other_optical_frequencies_cm-1": [133, 225, 284, 1096], "highest_polar_longitudinal_frequency_cm-1": 3052}, "structure": {"cell": {"a": 10.493, "c": 4.029}, "sites": [["Sm", "3a", 0, 0, 0], ["H", "9b", 0.1614, 0.8386, 0.469], ["C", "9b", 0.18, 0.82, 0.2101], ["O", "9b", 0.1329, 0.8671, 0.9834], ["O", "9b", 0.2489, 0.7511, 0.162]], "relaxed_in": "r²SCAN", "starting_structure": "a measured one from the Crystallography Open Database"}, "ground_state": {"method": "r²SCAN", "program": "our DFT code", "energy_above_hull_meV_per_atom": 125, "magnetic_order_without_4f_moments": "none"}, "notes_on_the_results": {"notes": ["Of the 3.95 that the ions add to the mean permittivity, 2.08 comes from the vibration at 233 cm⁻¹ (kinetic energy 52% O, 24% Sm and 16% C), 0.83 from that at 166 cm⁻¹ (46% Sm, 37% O and 15% C) and 0.37 from that at 137 cm⁻¹ (59% O, 22% C and 15% Sm). The polar vibrations' mean frequency, weighted by what each adds and taken over inverse squares, is 202 cm⁻¹.", "The lowest optical vibration's kinetic energy is 91% O, and the highest one's 92% H."]}, "run_times": {"this_property": ["Our DFT code, r²SCAN DFPT Γ-point phonons, permittivity and Born charges with their ground state (13 atoms, 112 k-points): 3.4 min on 16 vCPUs (Intel Xeon)."]}}